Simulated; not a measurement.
{"formula": "Y2Cu3", "space_group": "Cmcm", "property": "plasma frequency and Fermi velocity", "method": {"name": "r²SCAN", "program": "The DFT code and BoltzTraP2 26.3.1", "known_error": "In our tests on 28 metals, its plasma frequencies missed the measured ones by 13% in the median and were mostly too high, most of all in the magnets Fe and FeSn, at 1.7 and 2.6 times the measured."}, "notes": ["BoltzTraP2 interpolated the bands from 468 irreducible k-points. The sums over the Fermi surface are at 300 K, without spin–orbit coupling. The plasma frequency is Drude's, unscreened. All electrons are taken to have one mean free path λ, which isn't calculated. Correlations that make electrons heavier are left out."], "structure": {"cell": {"a": 3.651, "b": 25.572, "c": 4.204}, "sites": [["Y", "4c", 0, 0.0701, 0.25], ["Y", "4c", 0, 0.7977, 0.25], ["Cu", "4c", 0, 0.3835, 0.25], ["Cu", "4c", 0, 0.4771, 0.25], ["Cu", "4c", 0, 0.6699, 0.25]], "relaxed_in": "r²SCAN", "starting_structure": "a calculated one from the Alexandria database"}, "values": {"plasma_frequency_eV": 3.83, "rms_fermi_velocity_1e5_m_per_s": 4.29, "resistivity_times_mean_free_path_1e-16_ohm_m2": 15.6, "lowest_plasma_frequency_eV": 2.89, "highest_plasma_frequency_eV": 4.7, "resistivity_times_mean_free_path_along_best_axis_1e-16_ohm_m2": 10.4, "resistivity_times_mean_free_path_along_worst_axis_1e-16_ohm_m2": 27.4}, "ground_state": {"method": "r²SCAN", "program": "dft", "energy_above_hull_meV_per_atom": 16, "magnetic_order": "none"}, "notes_on_the_results": {"notes": ["The plasma frequency is 4.70 eV along c, 3.67 along a and 2.89 along b, with a root mean square of 3.83. On their own k-mesh, these sums have 0.60 states per eV and atom at the Fermi level.", "The resistivity times λ is 10.4 × 10⁻¹⁶ Ω m² along c, 16.6 along a and 27.4 along b, with a harmonic mean of 15.6."]}, "run_times": {"this_property": ["r²SCAN single point with band energies, 5 runs (10 atoms, 384 k-points): from 13 s (bands at 96 k-points) to 26 s (bands at 320 k-points) on 16 vCPUs (AMD EPYC), summing to 94 s.", "BoltzTraP2, band interpolation and Boltzmann transport, 3 runs (10 atoms): from 4 s (12 bands, 96 irreducible k-points) to 5 s (13 bands, 468 irreducible k-points) on 4 vCPUs (AMD EPYC), summing to 14 s.", "Together these used 26 vCPU-minutes."]}}